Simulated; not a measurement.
{"formula": "PrCo2Si2", "space_group": "I4/mmm", "property": "Bader charges", "method": {"name": "r²SCAN, with Bader's analysis of the density", "program": "our DFT code", "known_error": "In our tests on ten compounds of lanthanides with 4f in the core, our DFT code's charge on the lanthanide was 0.03 to 0.08 e higher than VASP's, and no other element's differed by more."}, "notes": ["A Bader charge is not an oxidation state: in a salt it's usually smaller, and in an alloy it also counts how the atoms share the space.", "Our own script averages the atoms' charges, and gives any maximum of the density on a bond between two like atoms of a non-metal or metalloid to those atoms.", "Electrons between the atoms, as in an electride, count as an atom's unless the density has a maximum there.", "The remaining notes are on the crystal's structure and ground state.", "Pr is calculated as trivalent, with its 4f electrons held in the core, so their moment and levels are left out. Its PAW file is pslibrary's, regenerated with an added f projector that was set by agreement with VASP.", "r²SCAN can give a metal moments that are too large, or that the real one lacks, and can choose the wrong order."], "caution": "The crystal's structure or ground state is in some doubt; see the notes after the results.", "values": {"mean_charges_e": {"Pr": 1.56, "Co": -0.54, "Si": -0.24}, "mean_basin_volumes_Å3": {"Pr": 18.6, "Co": 14.0, "Si": 16.0}}, "structure": {"cell": {"a": 3.993, "c": 9.862}, "sites": [["Pr", "2a", 0, 0, 0], ["Co", "4d", 0, 0.5, 0.25], ["Si", "4e", 0, 0, 0.3621]], "relaxed_in": "r²SCAN", "starting_structure": "a calculated one from the Materials Project"}, "ground_state": {"method": "r²SCAN", "program": "our DFT code", "energy_above_hull_meV_per_atom": 0, "magnetic_order_without_4f_moments": "antiferromagnetic"}, "notes_on_the_results": {"notes": ["The remaining notes are on the crystal's structure and ground state.", "In its magnetic order, a distortion strains the crystal by up to 1.1%, which is averaged out in the structure that is given."]}, "run_times": {"this_property": ["Our DFT code, r²SCAN single point with Bader charges (10 atoms, 560 k-points, spin-polarised): 31 s on 16 vCPUs (AMD EPYC)."]}}